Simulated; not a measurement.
{"formula": "BeCdSi2P4", "space_group": "I-4", "property": "point defect", "of": {"defect": "P vacancy"}, "method": {"name": "HSE06 supercell at one k-point, with the atoms held where r²SCAN left them after a search in PBEsol, and corrected for its size", "program": "VASP 6.6.1, with our DFT code for the band gap and the permittivities, and pydefect 0.10.1 for the correction", "known_error": "Seven anion vacancies' levels were 0.5 eV from measured ones on average."}, "notes": ["Charges from +3 to −1 were calculated, in a supercell of 48 atoms whose images lie 10.0 Å apart. There, at one mean-value k-point, away from Γ, VASP relaxed eleven defect structures with PBEsol, and then, with r²SCAN, the best at each charge that the defect held. A relaxation stops, often at its first step in the second functional, once it is predicted to gain under 4 meV more in the first or 8 meV in the second, and that gain is counted. One that runs out of steps may have up to 50 meV left. The size correction (after Kumagai and Oba) uses a static permittivity of 11.1 to 11.3 by axis.", "Only the nearest neighbours are listed, so longer bonds may be left out.", "The remaining notes are on the crystal's structure and ground state.", "The gap in r²SCAN is typically 20 to 30% too narrow, by our tests."], "structure": {"cell": {"a": 5.376, "c": 10.466}, "sites": [["Be", "2a", 0, 0, 0], ["Cd", "2c", 0, 0.5, 0.25], ["Si", "2b", 0, 0, 0.5], ["Si", "2d", 0, 0.5, 0.75], ["P", "8g", 0.2257, 0.2668, 0.8856]], "relaxed_in": "r²SCAN", "starting_structure": "a calculated one from the Open Quantum Materials Database"}, "values": {"host_band_gap_eV": 2.06, "stable_charges": [1, 0, -1], "transition_levels": [{"charges": "+1/0", "above_valence_band_eV": 0.67, "below_conduction_band_eV": 1.38}, {"charges": "0/-1", "above_valence_band_eV": 1.23, "below_conduction_band_eV": 0.83}]}, "ground_state": {"method": "r²SCAN", "program": "our DFT code", "energy_above_hull_meV_per_atom": 48, "magnetic_order": "none"}, "notes_on_the_results": {"notes": ["VASP then ran HSE06 on three of the defect's structures and on the perfect cell, with the atoms held. Those are the states that were stable in r²SCAN or might become so, and the hybrid hasn't tested any other charge. The valence-band top is the perfect cell's highest level, moved by r²SCAN's step from its k-point to the true top, and the gap of 2.1 eV is HSE06's by our DFT code.", "As the Fermi level rises through the gap, the defect's charge goes from +1 to 0, then −1. (+1/0) lies 0.67 eV above the valence-band top and 1.38 eV below the conduction-band bottom. (0/−1) lies 1.23 eV above the valence-band top and 0.83 eV below the conduction-band bottom.", "Counting from the valence-band top, the study from r²SCAN's energies, in the same gap, has (+1/0) at 0.72 eV; (0/−1) at 1.28 eV.", "At a charge of +1, its nearest Be (at first 2.23 Å away) moves about 0.55 Å outwards, its 2 nearest Si (at first 2.25 to 2.28 Å away) move by under 0.05 Å on average, and its nearest Cd (at first 2.50 Å away) moves about 0.8 Å inwards. At a charge of 0, with one unpaired electron and 48% of the atoms' spin on two Si, its nearest Be (at first 2.23 Å away) moves about 0.55 Å outwards, its 2 nearest Si (at first 2.25 to 2.28 Å away) move about 0.05 Å inwards, and its nearest Cd (at first 2.50 Å away) moves about 0.85 Å inwards. At a charge of −1, one Cd atom nearby moves 1.0 Å towards the site, and then has 3 P at 2.69 to 2.87 Å and 2 Si at 2.73 to 2.90 Å."]}, "run_times": {"this_property": ["Our DFT code, r²SCAN single point (8 atoms, 75 k-points): 6 s on 4 vCPUs (Intel Xeon Platinum 8488C).", "Our DFT code, HSE06 single point with band energies (8 atoms, 75 k-points, bands at 3 k-points): 46 s on 16 vCPUs (AMD EPYC).", "Our DFT code, r²SCAN single point with band energies (8 atoms, 128 k-points, bands at 4 k-points): 6 s on 4 vCPUs (AMD EPYC).", "Our DFT code, r²SCAN DFPT Γ-point phonons, permittivity and Born charges with their ground state (8 atoms, 5×5×5 k-mesh, further k-points of its own for the field's response): 25 s on 16 vCPUs (AMD EPYC).", "pydefect, finite-size charge corrections, 13 runs: 2 to 4 s each on 4 vCPUs (AMD EPYC), summing to 38 s.", "Its runs, timed or not, include those on the perfect crystal, and the semilocal search for the defect's structures."]}}